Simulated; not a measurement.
{"formula": "C5H2Cl3N", "space_group": "P2_1/c", "property": "effective masses", "method": {"name": "r²SCAN+rVV10 without spin–orbit coupling or phonons, as the bare bands' conductivity masses, averaged over each edge's carriers at 300 K", "program": "The DFT code and BoltzTraP2 26.3.1"}, "notes": ["A carrier's mass is the harmonic mean over directions.", "The distance to the next band is the least at one k-point, among the states within 0.1 eV of the edge.", "Values are capped at 50 mₑ. A heavier mass is only rough, and the interpolation's noise can make it far too light.", "Coordinates of k are in the reciprocal axes of the conventional cell.", "The remaining notes are on the crystal's structure and ground state.", "In a crystal of molecules, the gap in r²SCAN+rVV10 was typically 35 to 45% narrower than by G₀W₀ in our tests."], "values": {"electron_mass_mₑ": 3.1, "electron_masses_by_direction_mₑ": {"at 4° from the normal to the ab plane": 1.4, "at 4° from a": 5.4, "along b": 23}, "electron_density_of_states_mass_mₑ": 3.8, "effective_density_of_conduction_states_at_300_K_per_cm3": 1.8e+20, "conduction_bottom_at": "zone-boundary point k = (0.5, 0, 0)", "distance_to_the_next_conduction_band_eV": 0.0, "hole_mass_mₑ": 4.8, "hole_masses_by_direction_mₑ": {"along a": 2.2, "along b": 6.1, "normal to the ab plane": "over 50"}, "hole_density_of_states_mass_mₑ": 7.2, "effective_density_of_valence_states_at_300_K_per_cm3": 4.9e+20, "valence_top_at": "Γ", "distance_to_the_next_valence_band_eV": 0.0}, "structure": {"cell": {"a": 3.739, "b": 15.964, "c": 10.649, "beta": 95.83}, "sites": [["C", "4e", 0.0917, 0.1921, 0.4849], ["C", "4e", 0.0983, 0.6548, 0.6085], ["C", "4e", 0.1116, 0.1654, 0.0057], ["C", "4e", 0.1146, 0.6973, 0.1322], ["C", "4e", 0.2125, 0.7242, 0.6802], ["H", "4e", 0.208, 0.1118, 0.0618], ["H", "4e", 0.3776, 0.7187, 0.7697], ["N", "4e", 0.2022, 0.241, 0.0506], ["Cl", "4e", 0.219, 0.5552, 0.6589], ["Cl", "4e", 0.2152, 0.0963, 0.5498], ["Cl", "4e", 0.2502, 0.6089, 0.2161]], "relaxed_in": "r²SCAN+rVV10", "starting_structure": "a measured one from the Crystallography Open Database"}, "ground_state": {"method": "r²SCAN+rVV10", "program": "dft", "energy_above_hull_meV_per_atom": 213, "magnetic_order": "none"}, "notes_on_the_results": {"notes": ["Holes, whose edge lies at Γ: 2.24 mₑ along a, 6.12 along b and 57 normal to the ab plane, with a harmonic mean of 4.78. Their density-of-states mass, with all bands and valleys, is 7.23 mₑ. At the edge's own wavevector, the next band lies 0.01 eV lower. Among the states within 0.1 eV of the edge, that vertical distance falls to zero.", "The remaining notes are on the crystal's structure and ground state.", "Its volume ends 7% smaller than in the measured structure from which it began. The calculation leaves out thermal and zero-point expansion."], "on_the_method": {"known_error": "We have no test on crystals of molecules or on bands as narrow as its electrons' and holes', whose masses depend strongly on the functional, and whose real carriers often hop as small polarons."}}, "run_times": {"this_property": ["r²SCAN+rVV10 single point with band energies, 6 runs (44 atoms, 20 k-points): from 4 s (bands at 1 k-point) to 1.8 min (bands at 320 k-points) on 16 vCPUs, summing to 6.0 min.", "BoltzTraP2, band interpolation and Boltzmann transport (44 atoms, 8 bands, 503 irreducible k-points): 4 s on 4 vCPUs (AMD EPYC).", "Together these used 96 vCPU-minutes."]}}